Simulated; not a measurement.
{"series": "XPS lines: the dangling bond left at site 116 in a stack of HfO₂/SiO₂ on Si(001), and in stacks of the same bonding, by the high-κ layer's share of Zr", "what_changes": "the high-κ layer's share of Zr. The atom with the hole differs too, as each member says", "about": "These values are gathered from the members' own records, and the series may have further members that aren't given here. A pair of members is compared in the methods that have both. The methods disagree on it if two put it in opposite orders, each by more than any stated margin, and it's otherwise too close to tell if one is within that margin. Signs are counted likewise. A percentage is null where the mean size is within the margin. Agreement between methods doesn't show that they're right.", "quantities": [{"quantity": "the change that the defect makes in an atom's O 1s binding energy, in eV, with the defect in charge −1", "methods_and_checks": ["XPS binding energies by ΔSCF in VASP 6.6.1, with plane waves to 420 eV and PAW potentials, in the screened hybrid HSE06, the meta-GGA r²SCAN and the GGA PBEsol, each self-consistent. A binding energy is the total energy with one core electron taken from one atom, less the ground state's, with the atoms held. The valence electrons relax about the hole. The hole is spherical and has no spin, and the other core electrons are frozen, so there are no multiplets, spin–orbit splittings, satellites or widths. The structures were relaxed beforehand in our DFT code's HSE06. The runs have the one k-point (¼, ¼, ¼). The electron leaves the cell, and the hole's periodic images are removed by this study's own solution of Komsa and Pasquarello's model, with the layers' calculated optical permittivities. That leaves a lone hole at its nearest interface, with the thick layer on each side going on for ever, and with any layer of under 8.5 Å between them as it is. No layer has free carriers. The defect has the lowest form that a search found near its site, from starts that were built by rule or proposed by learned potentials. It's named as it was built, and its bonds show what it became. Only a few of the added and near atoms have a hole. Most near ones were picked for a bond to an added atom or for the largest change of their potential in our DFT code, so they aren't typical. Each charge has the spin that a search for lower electronic states found in our DFT code, and keeps it with the hole. Of the charges that stayed at the defect, those given are up to three that HSE06 has lowest as the Fermi level crosses the gap of Si, with the one at its top, and the neutral one of a bare O vacancy. None under −4 was tried, and those over +4 only for some impurities and added protons. The defect's own images are removed by that model too, with static permittivities, and its cell is lined up with the clean stack at the far atoms. Each binding energy is calculated as a difference from the same line in a gas, and put on an absolute scale by the measured O 1s at 539.9 eV in H₂O (as given in Huang, J. Chem. Theory Comput., 20, 7990, 2024). A shift uses no measured value. The valence edge of Si is its bulk's, at the layer's middle in the clean stack, in each functional's own bands, and a crystal's includes spin–orbit coupling. Its distance from this cell's last filled level is our DFT code's, with r²SCAN's for PBEsol. A measurement from the Fermi level is higher by that level's height over the edge. Against measurements, this study's HSE06 values (r²SCAN's at metals) were off on average by 0.32 eV (28.4%) in 55 shifts of atoms at interfaces or defects (with the right sign in 50 of the 51 of 0.3 eV or more), 0.33 eV (12.1%) in 16 shifts between layers (with the right sign in 16 of the 16 of 0.3 eV or more) and 0.42 eV (42% of a typical shift of 1 eV) in 38 lines counted from another element's or from a metal's Fermi level. Our marks are 25% with nine right signs in ten for each of the first two groups, and 0.5 eV for the third. By those, the first misses. Without GeO₂'s values, whose miss led us to change Ge's PAW file, the first group was 0.29 eV (26.6%) off, and the first misses. 49 more measured values have no calculated one. A measured peak's assignment to a bonding is itself often inferred, and some were measured on another shell, as Ga's and Ge's 3d. Of the shifts in the first two groups, O's 12 were 0.50 eV (32.1%) off. As a test of the frozen core, HSE06's shifts between gas molecules were set against all-electron ΔSCF in PySCF: O 1s was, on average over 15 shifts, 0.02 eV (1%) off. Each value is one atom's, in one small model, and atoms of one bonding differ by a few tenths of an eV in a glass. The core is frozen but for the hole."], "members": [{"member": "0%: a dangling bond on Si, backed by three Si (built at H116), 0.4 Å into the Si from interface 4: O115, 3.5 Å from the defect's centre, with bonds to two Si", "HSE06": -0.5, "r²SCAN": -0.47, "PBEsol": -0.4}, {"member": "100%: a dangling bond on Si, backed by three Si (built at H116), 0.4 Å into the Si from interface 4: O115, 3.5 Å from the defect's centre, with bonds to two Si", "HSE06": -0.49, "r²SCAN": -0.46, "PBEsol": -0.39}, {"member": "48%: a dangling bond on Si, backed by three Si (built at H116), 0.4 Å into the Si from interface 4: O115, 3.5 Å from the defect's centre, with bonds to two Si", "HSE06": -0.49, "r²SCAN": -0.46, "PBEsol": -0.4}], "agreement": {"margin": 0.1, "all methods": {"on_each_member's_sign": {"agree": 3, "disagree": 0}, "on_each_pair's_order": {"agree": 0, "disagree": 0, "too_close_to_tell": 3}}, "r²SCAN against HSE06": {"on_each_member's_sign": {"agree": 3, "disagree": 0}, "on_each_pair's_order": {"agree": 0, "disagree": 0, "too_close_to_tell": 3}, "mean_difference": 0.03, "mean_absolute_difference_as_percent_of_the_mean_size": 6.1, "mean_absolute_difference_in_changes_between_members_as_percent_of_their_mean_size": null}, "PBEsol against HSE06": {"on_each_member's_sign": {"agree": 3, "disagree": 0}, "on_each_pair's_order": {"agree": 0, "disagree": 0, "too_close_to_tell": 3}, "mean_difference": 0.0967, "mean_absolute_difference_as_percent_of_the_mean_size": 19.6, "mean_absolute_difference_in_changes_between_members_as_percent_of_their_mean_size": null}}}, {"quantity": "the change that the defect makes in an atom's Si 2p binding energy, in eV, with the defect in charge −1", "methods_and_checks": ["XPS binding energies by ΔSCF in VASP 6.6.1, with plane waves to 420 eV and PAW potentials, in the screened hybrid HSE06, the meta-GGA r²SCAN and the GGA PBEsol, each self-consistent. A binding energy is the total energy with one core electron taken from one atom, less the ground state's, with the atoms held. The valence electrons relax about the hole. The hole is spherical and has no spin, and the other core electrons are frozen, so there are no multiplets, spin–orbit splittings, satellites or widths. The structures were relaxed beforehand in our DFT code's HSE06. The runs have the one k-point (¼, ¼, ¼). The electron leaves the cell, and the hole's periodic images are removed by this study's own solution of Komsa and Pasquarello's model, with the layers' calculated optical permittivities. That leaves a lone hole at its nearest interface, with the thick layer on each side going on for ever, and with any layer of under 8.5 Å between them as it is. No layer has free carriers. The defect has the lowest form that a search found near its site, from starts that were built by rule or proposed by learned potentials. It's named as it was built, and its bonds show what it became. Only a few of the added and near atoms have a hole. Most near ones were picked for a bond to an added atom or for the largest change of their potential in our DFT code, so they aren't typical. Each charge has the spin that a search for lower electronic states found in our DFT code, and keeps it with the hole. Of the charges that stayed at the defect, those given are up to three that HSE06 has lowest as the Fermi level crosses the gap of Si, with the one at its top, and the neutral one of a bare O vacancy. None under −4 was tried, and those over +4 only for some impurities and added protons. The defect's own images are removed by that model too, with static permittivities, and its cell is lined up with the clean stack at the far atoms. Each binding energy is calculated as a difference from the same line in a gas, and put on an absolute scale by the measured Si 2p at 107.3 eV in SiH₄ (as given in Ozaki, arXiv:1607.05544, 2016). A shift uses no measured value. The valence edge of Si is its bulk's, at the layer's middle in the clean stack, in each functional's own bands, and a crystal's includes spin–orbit coupling. Its distance from this cell's last filled level is our DFT code's, with r²SCAN's for PBEsol. A measurement from the Fermi level is higher by that level's height over the edge. Against measurements, this study's HSE06 values (r²SCAN's at metals) were off on average by 0.32 eV (28.4%) in 55 shifts of atoms at interfaces or defects (with the right sign in 50 of the 51 of 0.3 eV or more), 0.33 eV (12.1%) in 16 shifts between layers (with the right sign in 16 of the 16 of 0.3 eV or more) and 0.42 eV (42% of a typical shift of 1 eV) in 38 lines counted from another element's or from a metal's Fermi level. Our marks are 25% with nine right signs in ten for each of the first two groups, and 0.5 eV for the third. By those, the first misses. Without GeO₂'s values, whose miss led us to change Ge's PAW file, the first group was 0.29 eV (26.6%) off, and the first misses. 49 more measured values have no calculated one. A measured peak's assignment to a bonding is itself often inferred, and some were measured on another shell, as Ga's and Ge's 3d. Of the shifts in the first two groups, Si's 36 were 0.20 eV (10.8%) off. As a test of the frozen core, HSE06's shifts between gas molecules were set against all-electron ΔSCF in PySCF: Si 2p was, on average over 5 shifts, 0.26 eV (12%) too large. Each value is one atom's, in one small model, and atoms of one bonding differ by a few tenths of an eV in a glass. The core is frozen but for the hole."], "members": [{"member": "0%: a dangling bond on Si, backed by three Si (built at H116), 0.4 Å into the Si from interface 4: Si6, 0.0 Å from the defect's centre, with bonds to three Si", "HSE06": -1.45, "r²SCAN": -1.43, "PBEsol": -1.18}, {"member": "100%: a dangling bond on Si, backed by three Si (built at H116), 0.4 Å into the Si from interface 4: Si6, 0.0 Å from the defect's centre, with bonds to three Si", "HSE06": -1.44, "r²SCAN": -1.42, "PBEsol": -1.17}, {"member": "48%: a dangling bond on Si, backed by three Si (built at H116), 0.4 Å into the Si from interface 4: Si6, 0.0 Å from the defect's centre, with bonds to three Si", "HSE06": -1.45, "r²SCAN": -1.42, "PBEsol": -1.17}], "agreement": {"margin": 0.1, "all methods": {"on_each_member's_sign": {"agree": 3, "disagree": 0}, "on_each_pair's_order": {"agree": 0, "disagree": 0, "too_close_to_tell": 3}}, "r²SCAN against HSE06": {"on_each_member's_sign": {"agree": 3, "disagree": 0}, "on_each_pair's_order": {"agree": 0, "disagree": 0, "too_close_to_tell": 3}, "mean_difference": 0.0233, "mean_absolute_difference_as_percent_of_the_mean_size": 1.6, "mean_absolute_difference_in_changes_between_members_as_percent_of_their_mean_size": null}, "PBEsol against HSE06": {"on_each_member's_sign": {"agree": 3, "disagree": 0}, "on_each_pair's_order": {"agree": 0, "disagree": 0, "too_close_to_tell": 3}, "mean_difference": 0.273, "mean_absolute_difference_as_percent_of_the_mean_size": 18.9, "mean_absolute_difference_in_changes_between_members_as_percent_of_their_mean_size": null}}}, {"quantity": "the change that the defect makes in an atom's O 1s binding energy, in eV, with the defect in charge 0", "methods_and_checks": ["XPS binding energies by ΔSCF in VASP 6.6.1, with plane waves to 420 eV and PAW potentials, in the screened hybrid HSE06, the meta-GGA r²SCAN and the GGA PBEsol, each self-consistent. A binding energy is the total energy with one core electron taken from one atom, less the ground state's, with the atoms held. The valence electrons relax about the hole. The hole is spherical and has no spin, and the other core electrons are frozen, so there are no multiplets, spin–orbit splittings, satellites or widths. The structures were relaxed beforehand in our DFT code's HSE06. The runs have the one k-point (¼, ¼, ¼). The electron leaves the cell, and the hole's periodic images are removed by this study's own solution of Komsa and Pasquarello's model, with the layers' calculated optical permittivities. That leaves a lone hole at its nearest interface, with the thick layer on each side going on for ever, and with any layer of under 8.5 Å between them as it is. No layer has free carriers. The defect has the lowest form that a search found near its site, from starts that were built by rule or proposed by learned potentials. It's named as it was built, and its bonds show what it became. Only a few of the added and near atoms have a hole. Most near ones were picked for a bond to an added atom or for the largest change of their potential in our DFT code, so they aren't typical. Each charge has the spin that a search for lower electronic states found in our DFT code, and keeps it with the hole. Of the charges that stayed at the defect, those given are up to three that HSE06 has lowest as the Fermi level crosses the gap of Si, with the one at its top, and the neutral one of a bare O vacancy. None under −4 was tried, and those over +4 only for some impurities and added protons. The defect's own images are removed by that model too, with static permittivities, and its cell is lined up with the clean stack at the far atoms. Each binding energy is calculated as a difference from the same line in a gas, and put on an absolute scale by the measured O 1s at 539.9 eV in H₂O (as given in Huang, J. Chem. Theory Comput., 20, 7990, 2024). A shift uses no measured value. The valence edge of Si is its bulk's, at the layer's middle in the clean stack, in each functional's own bands, and a crystal's includes spin–orbit coupling. Its distance from this cell's last filled level is our DFT code's, with r²SCAN's for PBEsol. A measurement from the Fermi level is higher by that level's height over the edge. Against measurements, this study's HSE06 values (r²SCAN's at metals) were off on average by 0.32 eV (28.4%) in 55 shifts of atoms at interfaces or defects (with the right sign in 50 of the 51 of 0.3 eV or more), 0.33 eV (12.1%) in 16 shifts between layers (with the right sign in 16 of the 16 of 0.3 eV or more) and 0.42 eV (42% of a typical shift of 1 eV) in 38 lines counted from another element's or from a metal's Fermi level. Our marks are 25% with nine right signs in ten for each of the first two groups, and 0.5 eV for the third. By those, the first misses. Without GeO₂'s values, whose miss led us to change Ge's PAW file, the first group was 0.29 eV (26.6%) off, and the first misses. 49 more measured values have no calculated one. A measured peak's assignment to a bonding is itself often inferred, and some were measured on another shell, as Ga's and Ge's 3d. Of the shifts in the first two groups, O's 12 were 0.50 eV (32.1%) off. As a test of the frozen core, HSE06's shifts between gas molecules were set against all-electron ΔSCF in PySCF: O 1s was, on average over 15 shifts, 0.02 eV (1%) off. Each value is one atom's, in one small model, and atoms of one bonding differ by a few tenths of an eV in a glass. The core is frozen but for the hole."], "members": [{"member": "0%: a dangling bond on Si, backed by three Si (built at H116), 0.7 Å into the Si from interface 4: O115, 3.5 Å from the defect's centre, with bonds to two Si", "HSE06": -0.04, "r²SCAN": -0.05}, {"member": "100%: a dangling bond on Si, backed by three Si (built at H116), 0.7 Å into the Si from interface 4: O115, 3.5 Å from the defect's centre, with bonds to two Si", "HSE06": -0.04, "r²SCAN": -0.05}, {"member": "48%: a dangling bond on Si, backed by three Si (built at H116), 0.7 Å into the Si from interface 4: O115, 3.5 Å from the defect's centre, with bonds to two Si", "HSE06": -0.04, "r²SCAN": -0.04}], "agreement": {"margin": 0.1, "r²SCAN against HSE06": {"on_each_member's_sign": {"agree": 0, "disagree": 0, "too_close_to_tell": 3}, "on_each_pair's_order": {"agree": 0, "disagree": 0, "too_close_to_tell": 3}, "mean_difference": -0.00667, "mean_absolute_difference_as_percent_of_the_mean_size": null, "mean_absolute_difference_in_changes_between_members_as_percent_of_their_mean_size": null}}}]}